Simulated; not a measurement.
{"material": "amorphous SiO₂/largely crystalline HfO₂ with an oxide layer of 75% Pb and 25% V", "family": "dipole layers between amorphous silica and largely crystalline hafnia", "design": {"dopant": "Pb", "codopant": "V", "share": 25}, "added_cations_1e14_per_cm2": {"Pb": 5.44, "V": 1.81}, "method": "Learned potentials made this structure. NEP89 quenched the two films, and PET-MAD relaxed them, and then, with every mass set to 25 u, melted the middle of the stack at 5000 K, held it at 3200 K for 4.5 ps, cooled it to 1400 K in 9 ps and then to 100 K, and relaxed it. r²SCAN at 500 eV (PAW, Γ point, dipole correction) then relaxed it for up to 12 steps, towards 0.12 eV/Å. Atoms tagged 0 stayed where the potentials put them, and those tagged 2 moved as one body. The undoped stacks' and crystalline oxides' values were calculated beforehand in the DFT code, with the same PAW files. A threshold shift is the vacuum step of a blank, which is the same stack with a layer of HfO₂, less this stack's.", "check_against_measurements": "This method missed its check: for six elements, differences between mean shifts were 0.32 V off, where 0.25 was allowed and predicting no change gives 0.44. That supports a large change's direction, and not its size. The other quantities are unchecked. No measured shift was compared for Pb. No measured shift was compared for V.", "limits": "There is no silicon channel, gate metal or fixed charge, and the layer was put at the interface by hand. The potentials have no explicit long-range electrostatics. PET-MAD's energies favour large dipoles more than r²SCAN's do, so it probably exaggerates differences between layers. The slab's free faces can set its gap. The melt's height is fixed by an assumed volume for each oxide, which the added thickness mostly repeats.", "note": "This is one small glass. Its step scatters from glass to glass by 0.6 to 1.2 V, depending on the layer, so only the mean of many is a prediction. A state's shares are as the DFT code divides it among the atoms, and another division would give other shares.", "zero_of_the_shifts": "The blank only adds HfO₂ to HfO₂, which should shift nothing, yet its vacuum step lies 0.26 ± 0.05 V from that of the stack with no layer, for an unknown cause. So the zero of these shifts is unsure by about that much, and those from the blank were mostly more negative than the measured ones.", "threshold_shift_of_all_cells_V": {"mean": -0.784, "standard_error": 0.07, "cells": 127, "mean_from_the_stack_with_no_layer": -0.523}, "r2SCAN": {"vacuum_step_hafnia_less_silica_eV": -0.534, "slab_gap_eV": 2.752, "highest_filled_state_shares": {"O": 0.69, "Si": 0.02, "Hf": 0.01, "Pb": 0.28, "V": 0.01}, "lowest_empty_state_shares": {"O": 0.27, "Si": 0.0, "Hf": 0.03, "Pb": 0.0, "V": 0.69}, "threshold_shift_V": -0.818, "largest_force_left_eV_per_angstrom": 0.114, "dopants": {"Pb": {"effective_coordination_number": 3.43, "oxygen_bond_angstrom": 2.35, "share_of_its_oxygens_on_Si": 0.17, "share_of_its_oxygens_on_Hf": 0.83}, "V": {"effective_coordination_number": 3.93, "oxygen_bond_angstrom": 1.731, "share_of_its_oxygens_on_Si": 0.0, "share_of_its_oxygens_on_Hf": 1.0}}, "Si_O_Si_bridges": 46, "oxygens_on_one_Si": 4, "O_O_bonds": 0}, "structure_from_the_learned_potentials": {"cell_angstrom": [10.5, 10.5, 30.0], "elements": "O O O O Si O O Si O Si O Si O O O O O Si Si O O Si Si Si O Si O O O Si O O O Si Si O O O Si O Si O O Si O Si O O Si O O O O O Si O O O O O O Si O Si Si O O O Si O O Si O O Hf O O O O O Hf O Hf Hf O O O Hf Hf O Hf Hf O O Hf Hf O O O O O O O O O Hf O O Hf Hf O O O O O O O Hf O O O Hf Hf Hf O Hf Hf O O O Hf O O O Hf O O O Hf O Hf O Hf O O Pb O O V Pb Pb O O O Pb Pb O O Pb O O O V", "tags": "1110101011001110101010100111111101010000011100000000000110011100111100011122121222121121222221111111221212212122121121211121112222122112211121221111111111111111111", "positions_angstrom": [[2.742, 5.566, 11.59], [7.812, 8.265, 9.946], [9.933, 2.146, 12.253], [5.884, 2.443, 5.716], [0.906, 1.624, 11.832], [0.564, 1.267, 5.631], [8.607, 10.099, 14.54], [8.22, 1.629, 8.516], [8.752, 5.928, 9.582], [3.984, 5.217, 10.54], [4.979, 0.571, 7.482], [3.121, 4.092, 7.899], [7.106, 9.247, 12.393], [0.661, 9.269, 9.954], [1.329, 7.781, 12.093], [8.508, 2.124, 5.477], [9.513, 8.928, 11.915], [9.2, 8.319, 6.094], [1.59, 8.2, 9.187], [8.0, 7.351, 5.488], [5.6, 1.108, 9.977], [5.835, 0.018, 8.735], [8.082, 8.277, 11.561], [1.862, 1.843, 8.994], [3.276, 1.653, 5.848], [4.456, 7.791, 9.266], [8.422, 1.951, 10.066], [3.187, 5.006, 9.18], [10.482, 5.469, 11.631], [1.319, 6.341, 11.288], [8.259, 4.034, 11.584], [1.181, 6.719, 9.717], [7.012, 6.582, 7.765], [8.89, 5.483, 11.155], [3.934, 6.487, 6.386], [3.088, 8.501, 9.743], [9.583, 1.3, 7.713], [5.411, 6.386, 5.692], [4.66, 1.943, 6.666], [0.157, 7.94, 5.444], [6.974, 6.236, 6.163], [1.085, 0.021, 12.199], [3.212, 1.933, 9.888], [8.476, 2.387, 11.617], [1.915, 0.639, 7.902], [9.534, 1.0, 6.11], [1.792, 3.168, 8.031], [2.84, 7.321, 5.527], [8.152, 7.243, 8.725], [7.395, 0.229, 8.328], [2.162, 9.77, 5.641], [4.149, 7.168, 7.828], [7.429, 4.682, 5.845], [3.195, 5.057, 6.611], [1.643, 8.293, 6.024], [4.482, 1.814, 12.296], [4.874, 6.588, 10.315], [9.048, 9.944, 5.843], [7.467, 2.858, 7.758], [8.134, 6.685, 12.004], [4.814, 3.842, 10.816], [7.391, 0.009, 13.48], [4.41, 3.12, 7.755], [1.981, 0.748, 6.257], [4.572, 2.141, 10.74], [0.799, 1.782, 10.203], [5.509, 9.0, 9.117], [1.799, 2.383, 12.924], [7.337, 3.072, 6.15], [9.196, 7.953, 7.697], [1.437, 8.235, 7.621], [0.551, 9.138, 11.571], [3.367, 7.688, 16.426], [0.368, 8.401, 20.868], [2.191, 0.513, 24.128], [0.439, 6.912, 24.552], [1.579, 3.156, 16.125], [2.195, 9.76, 22.543], [7.936, 7.417, 16.161], [5.692, 9.767, 22.54], [9.19, 0.514, 24.126], [5.692, 7.24, 22.741], [9.26, 2.89, 20.079], [5.691, 0.517, 24.124], [6.367, 4.254, 18.559], [5.246, 9.254, 18.554], [5.691, 1.99, 22.734], [8.632, 9.208, 16.409], [7.443, 8.354, 23.024], [7.442, 4.471, 24.497], [5.691, 5.766, 24.129], [0.443, 3.099, 23.026], [3.943, 4.47, 24.5], [7.366, 3.24, 20.809], [9.289, 9.729, 20.376], [2.946, 1.667, 16.879], [5.338, 6.698, 18.37], [7.101, 10.457, 17.007], [3.002, 5.252, 17.819], [6.227, 0.861, 19.586], [0.442, 4.469, 24.497], [9.192, 7.235, 22.731], [2.397, 10.484, 18.355], [7.445, 6.914, 24.551], [7.392, 8.817, 20.847], [7.442, 3.104, 23.023], [2.192, 7.232, 22.737], [0.108, 8.58, 16.482], [3.94, 8.352, 23.027], [10.301, 7.105, 18.358], [7.442, 9.721, 24.498], [0.44, 9.719, 24.494], [8.884, 1.044, 19.85], [2.192, 1.982, 22.736], [3.667, 0.405, 20.596], [3.909, 8.356, 20.889], [3.94, 6.912, 24.556], [5.634, 2.772, 19.664], [9.193, 1.985, 22.736], [9.801, 3.356, 18.282], [0.58, 3.025, 20.935], [0.993, 4.246, 17.749], [3.941, 3.103, 23.025], [7.085, 5.568, 17.113], [3.953, 3.132, 20.788], [2.168, 9.358, 20.189], [2.191, 5.763, 24.129], [5.691, 4.518, 22.542], [3.941, 1.662, 24.552], [3.943, 9.721, 24.501], [2.04, 9.134, 16.91], [7.44, 1.664, 24.549], [9.189, 9.763, 22.541], [1.678, 8.048, 18.649], [5.468, 9.758, 20.488], [9.192, 4.512, 22.539], [0.442, 1.66, 24.555], [0.706, 5.582, 19.392], [2.224, 1.847, 20.37], [1.669, 0.364, 15.851], [9.191, 5.765, 24.123], [8.412, 6.207, 18.629], [0.442, 8.349, 23.023], [2.194, 4.511, 22.544], [4.258, 10.371, 16.513], [0.227, 1.839, 14.896], [5.235, 5.569, 16.072], [7.599, 1.406, 12.564], [5.532, 0.165, 17.641], [4.032, 0.078, 13.9], [3.689, 3.535, 13.663], [0.176, 5.876, 16.813], [4.778, 1.899, 17.934], [8.153, 4.636, 15.835], [2.684, 5.713, 20.427], [9.462, 6.068, 14.893], [3.85, 2.006, 15.128], [6.096, 0.192, 14.345], [6.871, 6.038, 20.267], [9.178, 8.919, 18.53], [2.178, 2.719, 18.599], [0.843, 0.371, 20.458], [4.18, 6.329, 17.173]]}, "structure_after_r2SCAN": {"cell_angstrom": [10.5, 10.5, 30.0], "elements": "O O O O Si O O Si O Si O Si O O O O O Si Si O O Si Si Si O Si O O O Si O O O Si Si O O O Si O Si O O Si O Si O O Si O O O O O Si O O O O O O Si O Si Si O O O Si O O Si O O Hf O O O O O Hf O Hf Hf O O O Hf Hf O Hf Hf O O Hf Hf O O O O O O O O O Hf O O Hf Hf O O O O O O O Hf O O O Hf Hf Hf O Hf Hf O O O Hf O O O Hf O O O Hf O Hf O Hf O O Pb O O V Pb Pb O O O Pb Pb O O Pb O O O V", "tags": "1110101011001110101010100111111101010000011100000000000110011100111100011122121222121121222221111111221212212122121121211121112222122112211121221111111111111111111", "positions_angstrom": [[2.678, 5.562, 11.567], [7.778, 8.271, 9.915], [9.857, 2.154, 12.214], [5.884, 2.443, 5.716], [0.831, 1.63, 11.792], [0.564, 1.267, 5.631], [8.422, 10.126, 14.451], [8.22, 1.629, 8.516], [8.741, 5.934, 9.574], [3.942, 5.23, 10.536], [4.979, 0.571, 7.482], [3.121, 4.092, 7.899], [6.989, 9.264, 12.302], [0.589, 9.244, 9.939], [1.258, 7.783, 12.071], [8.508, 2.124, 5.477], [9.43, 8.908, 11.915], [9.2, 8.319, 6.094], [1.546, 8.188, 9.19], [8.0, 7.351, 5.488], [5.598, 1.13, 9.956], [5.835, 0.018, 8.735], [7.997, 8.283, 11.534], [1.862, 1.843, 8.994], [3.276, 1.653, 5.848], [4.42, 7.799, 9.271], [8.408, 1.976, 10.05], [3.164, 5.024, 9.166], [10.412, 5.476, 11.631], [1.256, 6.337, 11.28], [8.182, 4.05, 11.569], [1.128, 6.705, 9.705], [7.012, 6.582, 7.765], [8.826, 5.493, 11.146], [3.934, 6.487, 6.386], [3.042, 8.491, 9.747], [9.583, 1.3, 7.713], [5.411, 6.386, 5.692], [4.66, 1.943, 6.666], [0.157, 7.94, 5.444], [6.974, 6.236, 6.163], [0.972, 0.026, 12.175], [3.206, 1.923, 9.873], [8.398, 2.406, 11.597], [1.915, 0.639, 7.902], [9.534, 1.0, 6.11], [1.792, 3.168, 8.031], [2.84, 7.321, 5.527], [8.152, 7.243, 8.725], [7.395, 0.229, 8.328], [2.162, 9.77, 5.641], [4.149, 7.168, 7.828], [7.429, 4.682, 5.845], [3.195, 5.057, 6.611], [1.643, 8.293, 6.024], [4.438, 1.828, 12.269], [4.833, 6.602, 10.324], [9.048, 9.944, 5.843], [7.467, 2.858, 7.758], [8.035, 6.689, 11.964], [4.783, 3.855, 10.773], [7.216, 0.029, 13.398], [4.41, 3.12, 7.755], [1.981, 0.748, 6.257], [4.56, 2.156, 10.724], [0.766, 1.772, 10.164], [5.468, 9.012, 9.122], [1.735, 2.413, 12.829], [7.337, 3.072, 6.15], [9.196, 7.953, 7.697], [1.437, 8.235, 7.621], [0.462, 9.132, 11.558], [3.09, 7.624, 16.179], [0.021, 8.445, 20.647], [1.833, 0.603, 23.93], [0.08, 7.001, 24.354], [1.319, 3.15, 15.983], [1.836, 9.849, 22.346], [7.651, 7.402, 16.017], [5.334, 9.857, 22.342], [8.832, 0.604, 23.928], [5.333, 7.33, 22.543], [8.91, 2.932, 19.87], [5.333, 0.606, 23.926], [6.072, 4.221, 18.339], [4.947, 9.252, 18.381], [5.333, 2.08, 22.536], [8.358, 9.181, 16.296], [7.084, 8.443, 22.826], [7.084, 4.561, 24.299], [5.333, 5.856, 23.931], [0.085, 3.189, 22.828], [3.584, 4.56, 24.303], [7.012, 3.281, 20.615], [8.952, 9.786, 20.183], [2.64, 1.632, 16.739], [5.071, 6.696, 18.132], [6.816, 10.457, 16.861], [2.757, 5.235, 17.634], [5.912, 0.883, 19.421], [0.083, 4.559, 24.299], [8.834, 7.325, 22.533], [2.1, 10.455, 18.123], [7.086, 7.003, 24.353], [7.054, 8.874, 20.655], [7.084, 3.193, 22.825], [1.833, 7.322, 22.54], [-0.179, 8.554, 16.322], [3.582, 8.441, 22.83], [10.032, 7.097, 18.244], [7.084, 9.811, 24.301], [0.082, 9.808, 24.297], [8.56, 1.091, 19.612], [1.833, 2.072, 22.538], [3.324, 0.464, 20.38], [3.553, 8.418, 20.69], [3.581, 7.002, 24.358], [5.295, 2.786, 19.47], [8.834, 2.075, 22.538], [9.52, 3.37, 18.088], [0.208, 3.068, 20.743], [0.737, 4.232, 17.615], [3.583, 3.192, 22.828], [6.836, 5.535, 16.917], [3.61, 3.215, 20.587], [1.834, 9.398, 19.962], [1.833, 5.852, 23.931], [5.333, 4.608, 22.344], [3.583, 1.752, 24.354], [3.585, 9.81, 24.303], [1.771, 9.088, 16.69], [7.082, 1.754, 24.352], [8.831, 9.852, 22.343], [1.41, 8.041, 18.447], [5.132, 9.793, 20.297], [8.834, 4.602, 22.342], [0.083, 1.75, 24.357], [0.46, 5.58, 19.254], [1.874, 1.898, 20.248], [1.398, 0.328, 15.643], [8.833, 5.855, 23.925], [8.134, 6.171, 18.473], [0.084, 8.438, 22.825], [1.836, 4.601, 22.347], [3.98, 10.308, 16.322], [-0.071, 1.824, 14.813], [4.993, 5.507, 15.856], [7.493, 1.428, 12.505], [5.239, 0.159, 17.46], [3.829, 0.063, 13.791], [3.6, 3.541, 13.625], [-0.066, 5.878, 16.695], [4.484, 1.878, 17.733], [7.925, 4.626, 15.649], [2.468, 5.76, 20.246], [9.256, 6.094, 14.778], [3.624, 1.966, 15.025], [5.898, 0.199, 14.222], [6.544, 6.047, 20.07], [8.871, 8.91, 18.364], [1.899, 2.698, 18.445], [0.511, 0.415, 20.217], [3.923, 6.291, 16.942]]}, "run_times": ["melt and quench of 2 cells with the learned potential PET-MAD, 64 runs (163 atoms): 3,244 to 5,828 s each on 4 vCPUs (AMD EPYC, Intel Xeon).", "r²SCAN relaxation, 127 runs (163 atoms): 108 to 819 s each on 16 vCPUs (AMD EPYC, Intel Xeon).", "HSE06 single point, 4 runs (163 atoms): 756 to 891 s each on 16 vCPUs (AMD EPYC)."]}